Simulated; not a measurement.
{"what": "The passage of one Y atom through graphene with a trivacancy.", "series": ["Metals through graphene with a trivacancy (the metal changes)", "Y through openings in graphene (the opening changes)"], "method": "Plane-wave PAW DFT in our DFT code, with a smooth cutoff about 390 eV, Gaussian smearing of 0.05 eV, a dipole correction and a search for lower electronic states at each minimum and top. Structures, and every value that names no other method, are from r²SCAN+rVV10 on a shifted 2×2 k-mesh, at its own lattice constant. The values of HSE06+rVV10, rev-vdW-DF2, RPBE are single points at those structures, and not their own minima or saddles. HSE06's rVV10 has our DFT code's own fitted damping. RPBE has no dispersion. Each value under energies includes the change that r²SCAN+rVV10 gave on a shifted 4×4 k-mesh. The periodic cell is neutral, with one guest, and the sheet free-standing, with no substrate, metal film or field. Energies are static, with no zero-point or thermal terms, and with collinear spin and no spin–orbit coupling.", "search": "The learned potential PET-MAD-S 1.6 proposed the structures: it dropped the atom on up to ten spots of each face (or of one, where they're alike) and put it at 16 random places in the sheet, all within 2.9 Å of the defect's middle, and relaxed 4 ways through, of which 1 had its minima relaxed in DFT. The minima and tops given here were then relaxed in r²SCAN+rVV10, with every atom free and the cell fixed, the tops by a climbing elastic band. The atom was also dropped into the widest channel in r²SCAN+rVV10 itself. The path is the lowest over all those hops, which may be joined through copies by symmetry. Hops that looked far lower than the highest weren't climbed. No path was tried on which the atom stays behind in place of one of the sheet's, so a lower route may exist.", "lab_check": "The barriers are unchecked, as we found no measured one for a metal's passage through a known opening. Against related measurements, mostly on supported sheets or bulk crystals, r²SCAN+rVV10 missed two of our marks. Taking a top under the free atom's energy plus 0.3 eV as passable, it gave 4 of 5 reported outcomes (3 of them inferred with DFT's help), but not the only one that was blocked, Au at bilayer silica. For K on graphene it gave a binding 46% (0.46 eV) stronger, and a height just over 7% lower, than those on graphite, against marks of 25% and 7%. It met our marks on 6 bond lengths in graphene's holes (1.2% off on average; 4 are EXAFS fits of N-doped carbon powders) and on adatoms' sites and magnetism (5 of 6 right, but not Co's site).", "known_errors": "The search can miss a lower path or minimum. A second one, with other random starts and twice the effort, moved 5 of 58 random cases' barriers by over 0.1 eV: one down by 0.4 eV (53%), and four up by 8 to 14%. Another learned potential led DFT to a barrier over 0.1 eV lower in 2 of 27 (by 4 to 5%), and to such a deeper minimum in 1 of 28 (by 7% of its binding). Cells about twice as large moved 10 barriers by 0.05 eV on average (1.5% of their mean, but 45% of the smallest), and their binding energies by up to 7%, though the cases that depend most on the k-mesh weren't among them. In 4 cases VASP, on the same structures, differed by up to 0.02 eV in the barrier (at most 8%) and up to 0.13 eV in the binding energy (29% of that one).", "definitions": "A minimum counts if the guest has pulled none of the sheet's atoms from its place and lies within 3.7 Å of the defect's axis, or else only where no other was found. A landing is the lowest such one that an atom dropped from that side relaxed into, which can lie within the sheet, or at which the proposed paths stopped at over 0.5 Å from the middle on that side, if the way from there has the same top. A barrier is the path's top over that landing, so it leaves out the energy to get away again afterwards. The binding energy is the free atom's and the empty sheet's, less that of the deepest minimum that counts, which needn't lie on the path. A height is over the sheet's middle plane, as that lies about the atom. The solid metal is hcp Y.", "empty_sheet": {"cell": "C69", "unstrained_lattice_constant_A": 2.455, "faces_are_alike": true, "widest_straight_channel_radius_to_the_nuclei_A": 1.91, "buckling_A": 0.0, "cell_moment_muB": {"r²SCAN+rVV10": 1.0, "HSE06+rVV10": 1.0, "rev-vdW-DF2": 1.0, "RPBE": 1.0}, "about_the_moments": "On the finer k-mesh r²SCAN+rVV10 gives the cell 0.5 μB, so these moments, and the splitting of any levels, come partly from the coarser one.", "work_function_of_the_upper_face_eV": 4.8, "about": "This is the lowest form that was found from starts near the plain cut. One whose atoms have hopped to other sites could be lower.", "largest_move_as_the_opening_relaxed_A": 0.47}, "free_atom_moment_muB": {"r²SCAN+rVV10": 1.0, "HSE06+rVV10": 1.0, "rev-vdW-DF2": 1.0, "RPBE": 1.0}, "outcome": "In r²SCAN+rVV10 the opening holds the atom 5.6 eV more tightly than the perfect sheet does, so getting away costs more than passing.", "energies": {"barrier_from_above_eV": {"r²SCAN+rVV10": 0.68, "HSE06+rVV10": 0.72, "rev-vdW-DF2": 0.69, "RPBE": 0.74}, "binding_energy_eV": {"r²SCAN+rVV10": 7.34, "HSE06+rVV10": 7.36, "rev-vdW-DF2": 6.86, "RPBE": 5.84}, "top_over_the_free_atom_eV": {"r²SCAN+rVV10": -6.66, "HSE06+rVV10": -6.65, "rev-vdW-DF2": -6.16, "RPBE": -5.1}, "deepest_minimum_over_the_solid_metal_eV": {"r²SCAN+rVV10": -3.0}, "top_over_the_solid_metal_eV": {"r²SCAN+rVV10": -2.32}, "deepest_minimum_over_an_adatom_on_the_perfect_sheet_eV": {"r²SCAN+rVV10": -5.59, "HSE06+rVV10": -5.67, "rev-vdW-DF2": -5.16, "RPBE": -4.89}, "top_over_an_adatom_on_the_perfect_sheet_eV": {"r²SCAN+rVV10": -4.91, "HSE06+rVV10": -4.95, "rev-vdW-DF2": -4.47, "RPBE": -4.15}}, "agreement": {"barrier_from_above": "The 4 functionals span 0.06 eV (9% of r²SCAN+rVV10's value), and agree on the sign.", "binding_energy": "The 4 functionals span 1.52 eV (21% of r²SCAN+rVV10's value), and agree on the sign.", "top_over_the_free_atom": "The 4 functionals span 1.56 eV (23% of r²SCAN+rVV10's value), and agree on the sign."}, "rates": {"about": "log₁₀ of the passages a second of an atom at the upper landing, by Arrhenius's law with an assumed, and not calculated, attempt frequency of 10¹³ per second. It leaves out getting away on the far side, and the atom's leaving by easier ways.", "at_100_C": {"r²SCAN+rVV10": 3.8, "HSE06+rVV10": 3.3, "rev-vdW-DF2": 3.7, "RPBE": 3.0, "spread_in_decades": 0.8}, "at_400_C": {"r²SCAN+rVV10": 7.9, "HSE06+rVV10": 7.6, "rev-vdW-DF2": 7.8, "RPBE": 7.5, "spread_in_decades": 0.4}}, "landing_from_above": {"height_A": 0.99, "nearest_neighbours_A": {"C": [2.25, 2.26, 2.27, 2.52, 2.61, 2.71]}, "guest_hirshfeld_moment_muB": 0.05, "guest_bader_charge_e": 1.88, "sheet_bonds_opened": ["C–C from 1.81 to 2.48 Å", "C–C from 1.84 to 2.51 Å"], "largest_move_of_a_sheet_atom_A": 0.54, "cell_moment_muB": {"r²SCAN+rVV10": 1.0, "HSE06+rVV10": 1.0, "rev-vdW-DF2": 0.99, "RPBE": 1.0}, "work_function_of_the_upper_face_eV": 3.71}, "top_of_the_path": {"height_A": -0.21, "nearest_neighbours_A": {"C": [2.17, 2.2, 2.2, 2.45, 2.5, 2.51]}, "guest_hirshfeld_moment_muB": 0.06, "guest_bader_charge_e": 1.91, "sheet_bonds_opened": ["C–C from 1.81 to 2.61 Å", "C–C from 1.84 to 2.61 Å"], "largest_move_of_a_sheet_atom_A": 0.77, "cell_moment_muB": {"r²SCAN+rVV10": 1.0, "HSE06+rVV10": 1.0, "rev-vdW-DF2": 0.0, "RPBE": 0.67}, "about_the_moments": "On the finer k-mesh r²SCAN+rVV10 gives the cell 0.62 μB, so these moments, and the splitting of any levels, come partly from the coarser one.", "work_function_of_the_upper_face_eV": 4.44, "energy_of_bending_the_sheet_alone_eV": 2.4}, "path": {"about": "From above to below, in r²SCAN+rVV10, without the finer mesh. Energies count from the landing from above, and the images' include the smearing's entropy.", "steps": [{"minimum_eV": 0.0, "height_A": 0.99, "nearest_neighbours_A": {"C": [2.25, 2.26, 2.27, 2.52, 2.61, 2.71]}}, {"hop": "climbed", "top_eV": 0.68, "images_height_A": [0.99, 0.9, 0.65, -0.21, -1.01, -0.99], "images_eV": [0.0, 0.07, 0.28, 0.68, 0.1, 0.0], "images_cell_moment_muB": [1.0, 1.0, 1.0, 1.0, 1.0, 1.0]}, {"minimum_eV": 0.0, "height_A": -0.99, "nearest_neighbours_A": {"C": [2.25, 2.26, 2.27, 2.52, 2.61, 2.71]}}], "crosses_this_far_from_the_axis_A": 0.4}, "structures": {"about": "Cartesian positions in Å, from r²SCAN+rVV10, of the guest and of 24 of the sheet's atoms about its way.", "cell": [[14.728, 0.0, 0.0], [-7.364, 12.755, 0.0], [0.0, 0.0, 14.0]], "empty": ["C -1.23 2.19 0.00", "C 0.00 1.60 0.00", "C -1.24 3.63 0.00", "C 2.44 -4.03 0.00", "C 1.39 -1.63 0.00", "C 2.46 -2.60 0.00", "C 2.37 -0.11 0.00", "C 3.69 -0.62 0.00", "C 1.23 2.19 0.00", "C 2.40 1.37 0.00", "C 0.00 4.33 0.00", "C 1.24 3.63 0.00", "C 3.74 -2.02 0.00", "C 3.64 2.16 0.00", "C -3.69 -0.61 0.00", "C -2.44 -4.03 0.00", "C -3.74 -2.02 0.00", "C -2.46 -2.60 0.00", "C -2.38 -0.10 0.00", "C -3.65 2.17 0.00", "C -2.40 1.37 0.00", "C 0.00 -3.87 0.00", "C -1.38 -1.64 0.00", "C 0.00 -2.23 0.00"], "landing_from_above": ["Y -0.03 -0.35 1.07", "C -1.21 2.29 -0.07", "C -0.01 1.58 -0.09", "C -1.23 3.70 -0.11", "C 2.46 -4.12 0.05", "C 1.27 -2.04 0.32", "C 2.47 -2.71 0.17", "C 2.44 0.14 0.10", "C 3.65 -0.56 0.10", "C 1.20 2.28 -0.10", "C 2.44 1.54 -0.01", "C 0.00 4.41 -0.14", "C 1.22 3.70 -0.13", "C 3.69 -1.99 0.13", "C 3.67 2.26 -0.03", "C -3.66 -0.55 0.16", "C -2.46 -4.12 0.00", "C -3.68 -1.98 0.13", "C -2.46 -2.70 0.10", "C -2.45 0.17 0.23", "C -3.68 2.27 0.00", "C -2.45 1.56 0.05", "C 0.01 -4.13 0.03", "C -1.25 -2.04 0.18", "C 0.01 -2.68 0.13"], "top_of_the_path": ["Y 0.00 -0.37 -0.35", "C -1.22 2.35 -0.46", "C 0.00 1.76 -0.75", "C -1.23 3.74 -0.21", "C 2.47 -4.15 0.20", "C 1.24 -2.12 0.11", "C 2.47 -2.73 0.12", "C 2.45 0.16 -0.24", "C 3.65 -0.55 -0.10", "C 1.22 2.35 -0.46", "C 2.46 1.56 -0.33", "C 0.00 4.43 -0.15", "C 1.23 3.74 -0.21", "C 3.68 -1.98 0.03", "C 3.68 2.27 -0.17", "C -3.65 -0.55 -0.10", "C -2.47 -4.15 0.20", "C -3.68 -1.98 0.03", "C -2.47 -2.73 0.12", "C -2.44 0.16 -0.24", "C -3.68 2.28 -0.17", "C -2.46 1.56 -0.33", "C 0.00 -4.19 0.27", "C -1.24 -2.12 0.10", "C 0.00 -2.76 0.19"]}, "run_times": ["relaxation with r²SCAN+rVV10 in our DFT code (2 atoms): 4 s on 8 vCPUs (AMD EPYC).", "starting structures, relaxed by the learned potential PET-MAD-S 1.6 (69 atoms): 50 s on 4 vCPUs (AMD EPYC).", "r²SCAN+rVV10 relaxations in our DFT code, with searches for lower electronic states, 21 runs (69 to 70 atoms): 84 to 392 s each on 16 vCPUs (AMD EPYC, Intel Xeon).", "a search for resting places and paths, by the learned potential PET-MAD-S 1.6 (70 atoms): 454 s on 8 vCPUs (Intel Xeon).", "r²SCAN+rVV10 climbing elastic band in our DFT code, with a search for lower electronic states at its top, 2 runs (70 atoms): 977 to 2,558 s each on 16 vCPUs (Intel Xeon).", "single points in our DFT code, with searches for lower electronic states, by r²SCAN+rVV10, rev-vdW-DF2, RPBE, 4 runs (1 to 70 atoms): 76 to 644 s each on 16 vCPUs (AMD EPYC, Intel Xeon).", "HSE06+rVV10 single point in our DFT code, started from r²SCAN+rVV10's, with searches for lower electronic states, 2 runs (70 atoms): 30 to 31 s each on one H100.", "single points in our DFT code, with searches for lower electronic states, by r²SCAN+rVV10 (69 atoms): 400 s on 16 vCPUs (Intel Xeon).", "HSE06+rVV10 single point in our DFT code, started from r²SCAN+rVV10's, with searches for lower electronic states, 2 runs (1 to 69 atoms): 22 to 24 s each on one H200.", "r²SCAN+rVV10 relaxation of the solid metal in our DFT code (2 atoms): 37 s on 8 vCPUs (AMD EPYC)."]}